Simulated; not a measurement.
{"series": "Cl atoms in place of O in amorphous In–Ga oxide (In:Ga = 1:2)", "what_changes": "the site, named by the metals about the O that was taken out", "about": "These values are gathered from the members' own records, and the series may have further members that aren't given here. A pair of members is compared in the methods that have both. The methods disagree on it if two put it in opposite orders, each by more than any stated margin, and it's otherwise too close to tell if one is within that margin. Signs are counted likewise. A percentage is null where the mean size is within the margin. Agreement between methods doesn't show that they're right.", "quantities": [{"quantity": "the level (+1/−1) from the conduction edge, in eV", "methods_and_checks": ["Plane-wave PAW DFT in our DFT code, in periodic amorphous cells of about 72 metal atoms that a learned potential quenched and r²SCAN relaxed. r²SCAN found the structures, and the hybrids are single points there. DD-PBE0 has 1/ε∞ of exact exchange, and HISS is a double range-separated hybrid. Each site is an O that was chosen at random, apart from its cell's others. \"HSE06, relaxed\" is no single point, but has each structure converged again in HSE06. At each charge DFT relaxed starting structures about the site. Where a first round of those gave a form of the wanted sort, with an even number of electrons, a learned potential proposed more. The lowest form of that sort was taken, which needn't be the lowest in the cell. Where hops were searched, it then settled, step by step, into any lower minimum that it reaches with its charge kept, either over less than 0.2 eV or, if that minimum is no hop away, by a way no higher than its lowest hop. The film wasn't annealed about it. At +1 it's the ion Cl⁻ at the chosen O's site, or within 2.5 Å of it. At −1, r²SCAN searched for a form that traps two further electrons on metals, of which one lies within 4.2 Å of that site or of the ion. Where there is none, or the level (+1/−1) lies over the conduction edge, it's a shallow donor as far as this search shows, and any such trap is at most metastable. Its starts had the ion at or beside its site, so that form and level are for an ion that has had no time to diffuse away. Parting into a neutral vacancy and a distant ion is often lower, and is estimated apart, where both were calculated. That adds the vacancy's formation energy to that of the added ion that is its cell's lowest in r²SCAN, with no interaction or barrier. Charge 0 wasn't searched, since all three traps of one electron that we tested gave it to the band in a larger cell. A formation energy has the Fermi level at the same method's conduction edge, counts Cl from ½Cl₂ and O from ½O₂ at rest, and has Kumagai and Oba's correction for a charge's images. A level (q/q′) is the Fermi level at which those charges' lowest forms tie. Unless they say otherwise, levels are counted from the same method's conduction edge in the perfect cell, with its atoms at rest, so a positive one is in the band. The valence edge is that cell's highest filled level, and a level under it means that the holes would rather be in the band. Two charges' forms may lie at different places, and what is calculated from both then includes the energy of that move. A site that has no such form, as one that traps nothing, has no value. At 30 sites of ten such defects in three compositions, r²SCAN's search was repeated with up to twice the starts and other random shakes. Of their 55 forms, 51 kept their energy within 0.05 eV. The other four differed by 0.3 to 0.5 eV (20 to 35% of r²SCAN's mean gap), two each way, so a search can miss a lower form. The two that fell were among the five traps beside F or Cl, so the level (+1/−1) may well be too high, there by 0.15 eV. In cells four times as large, relaxed again in r²SCAN at the lower cutoff and with no new search, 55 formation energies moved by 0.13 eV, and 39 levels by 0.12 (root mean squares; both about 9% of that gap). Those of charged added O, of two holes and of two trapped electrons moved by up to 0.5. At the same structures, 16 r²SCAN levels differed in VASP by 0.04 eV, and 47 formation energies by 0.08 (root mean squares; 3 and 6% of that gap). At 15 sites this defect's formation energy at +1 was higher there, by 0.13 eV (9%) on average, for a reason that we haven't traced. From each method's conduction edge, 27 two-electron levels of added O, and of N, F or Cl in an O's place, lay on average 0.60 eV higher in r²SCAN than in the RPA with G₀W₀'s edge, and 0.42 higher in HSE06 (20 and 14% of G₀W₀'s gap). DD-PBE0's and HISS's differed from the RPA's by 2 and 4% of it (root mean squares). No energy or level of this defect in an amorphous film was compared with a measurement, so those and their trends with composition are unchecked. In crystals, the enthalpies of making ZnCl₂, GaCl₃ and InCl₃ from their metals' oxides and Cl₂, with O₂ given off, were compared with measured ones, at 298 K and with r²SCAN's harmonic modes. HSE06's were 0.06 eV off for each Cl (a root mean square; 25% of these small enthalpies), within our bar of 0.2 eV, r²SCAN's 28%, DD-PBE0's 24% and HISS's 9%. HSE06's changes between metals were off by 12% of the measured changes, within our bar of 50%. None has dispersion, which would lower these open crystals, so errors may cancel there. HSE06's gap of amorphous InGaZnO₄ is 21% under measured ones, and DD-PBE0's and HISS's are 8 to 9% over."], "members": [{"member": "cell 1, site 165 (In2Ga)", "note": "Its defect led to a lower form of the cell. One of its forms is shallow in r²SCAN.", "HSE06": 0.77, "DD-PBE0": 0.37, "HISS": 0.53, "HSE06, relaxed": 0.74}, {"member": "cell 2, site 166 (Ga4)", "note": "A form of it settled lower while its hops were searched.", "r²SCAN": 0.87, "HSE06": 0.7, "DD-PBE0": 0.28, "HISS": 0.4, "HSE06, relaxed": 0.66}, {"member": "cell 3, site 164 (InGa2)", "r²SCAN": 1.03, "HSE06": 0.76, "DD-PBE0": 0.31, "HISS": 0.34, "HSE06, relaxed": 0.71}, {"member": "cell 4, site 120 (Ga3)", "note": "A form of it settled lower while its hops were searched.", "r²SCAN": 1.04, "HSE06": 0.84, "DD-PBE0": 0.42, "HISS": 0.51, "HSE06, relaxed": 0.81}, {"member": "cell 5, site 73 (In2Ga)", "note": "One of its forms is shallow in r²SCAN.", "r²SCAN": 0.6, "HSE06": 0.35, "DD-PBE0": -0.08, "HISS": -0.04, "HSE06, relaxed": 0.31}, {"member": "cell 6, site 92 (Ga2)", "r²SCAN": 0.34, "HSE06": 0.15, "DD-PBE0": -0.27, "HISS": -0.12, "HSE06, relaxed": 0.12}, {"member": "cell 7, site 105 (Ga3)", "note": "One of its forms is shallow in r²SCAN.", "HSE06": 0.83, "DD-PBE0": 0.43, "HISS": 0.62, "HSE06, relaxed": 0.78}, {"member": "cell 8, site 95 (In2Ga)", "r²SCAN": 0.74, "HSE06": 0.55, "DD-PBE0": 0.13, "HISS": 0.29, "HSE06, relaxed": 0.51}]}, {"quantity": "the formation energy at charge +1, in eV", "methods_and_checks": ["Plane-wave PAW DFT in our DFT code, in periodic amorphous cells of about 72 metal atoms that a learned potential quenched and r²SCAN relaxed. r²SCAN found the structures, and the hybrids are single points there. DD-PBE0 has 1/ε∞ of exact exchange, and HISS is a double range-separated hybrid. Each site is an O that was chosen at random, apart from its cell's others. \"HSE06, relaxed\" is no single point, but has each structure converged again in HSE06. At each charge DFT relaxed starting structures about the site. Where a first round of those gave a form of the wanted sort, with an even number of electrons, a learned potential proposed more. The lowest form of that sort was taken, which needn't be the lowest in the cell. Where hops were searched, it then settled, step by step, into any lower minimum that it reaches with its charge kept, either over less than 0.2 eV or, if that minimum is no hop away, by a way no higher than its lowest hop. The film wasn't annealed about it. At +1 it's the ion Cl⁻ at the chosen O's site, or within 2.5 Å of it. At −1, r²SCAN searched for a form that traps two further electrons on metals, of which one lies within 4.2 Å of that site or of the ion. Where there is none, or the level (+1/−1) lies over the conduction edge, it's a shallow donor as far as this search shows, and any such trap is at most metastable. Its starts had the ion at or beside its site, so that form and level are for an ion that has had no time to diffuse away. Parting into a neutral vacancy and a distant ion is often lower, and is estimated apart, where both were calculated. That adds the vacancy's formation energy to that of the added ion that is its cell's lowest in r²SCAN, with no interaction or barrier. Charge 0 wasn't searched, since all three traps of one electron that we tested gave it to the band in a larger cell. A formation energy has the Fermi level at the same method's conduction edge, counts Cl from ½Cl₂ and O from ½O₂ at rest, and has Kumagai and Oba's correction for a charge's images. A level (q/q′) is the Fermi level at which those charges' lowest forms tie. Unless they say otherwise, levels are counted from the same method's conduction edge in the perfect cell, with its atoms at rest, so a positive one is in the band. The valence edge is that cell's highest filled level, and a level under it means that the holes would rather be in the band. Two charges' forms may lie at different places, and what is calculated from both then includes the energy of that move. A site that has no such form, as one that traps nothing, has no value. At 30 sites of ten such defects in three compositions, r²SCAN's search was repeated with up to twice the starts and other random shakes. Of their 55 forms, 51 kept their energy within 0.05 eV. The other four differed by 0.3 to 0.5 eV (20 to 35% of r²SCAN's mean gap), two each way, so a search can miss a lower form. The two that fell were among the five traps beside F or Cl, so the level (+1/−1) may well be too high, there by 0.15 eV. In cells four times as large, relaxed again in r²SCAN at the lower cutoff and with no new search, 55 formation energies moved by 0.13 eV, and 39 levels by 0.12 (root mean squares; both about 9% of that gap). Those of charged added O, of two holes and of two trapped electrons moved by up to 0.5. At the same structures, 16 r²SCAN levels differed in VASP by 0.04 eV, and 47 formation energies by 0.08 (root mean squares; 3 and 6% of that gap). At 15 sites this defect's formation energy at +1 was higher there, by 0.13 eV (9%) on average, for a reason that we haven't traced. From each method's conduction edge, 27 two-electron levels of added O, and of N, F or Cl in an O's place, lay on average 0.60 eV higher in r²SCAN than in the RPA with G₀W₀'s edge, and 0.42 higher in HSE06 (20 and 14% of G₀W₀'s gap). DD-PBE0's and HISS's differed from the RPA's by 2 and 4% of it (root mean squares). No energy or level of this defect in an amorphous film was compared with a measurement, so those and their trends with composition are unchecked. In crystals, the enthalpies of making ZnCl₂, GaCl₃ and InCl₃ from their metals' oxides and Cl₂, with O₂ given off, were compared with measured ones, at 298 K and with r²SCAN's harmonic modes. HSE06's were 0.06 eV off for each Cl (a root mean square; 25% of these small enthalpies), within our bar of 0.2 eV, r²SCAN's 28%, DD-PBE0's 24% and HISS's 9%. HSE06's changes between metals were off by 12% of the measured changes, within our bar of 50%. None has dispersion, which would lower these open crystals, so errors may cancel there. HSE06's gap of amorphous InGaZnO₄ is 21% under measured ones, and DD-PBE0's and HISS's are 8 to 9% over."], "members": [{"member": "cell 1, site 165 (In2Ga)", "note": "Its defect led to a lower form of the cell.", "r²SCAN": 1.36, "HSE06": 1.57, "DD-PBE0": 1.94, "HISS": 1.82, "HSE06, relaxed": 1.59}, {"member": "cell 2, site 166 (Ga4)", "note": "Its own metals are Ga2. A form of it settled lower while its hops were searched.", "r²SCAN": 2.68, "HSE06": 3.02, "DD-PBE0": 3.48, "HISS": 3.59, "HSE06, relaxed": 3.06}, {"member": "cell 3, site 164 (InGa2)", "r²SCAN": 1.04, "HSE06": 1.33, "DD-PBE0": 1.73, "HISS": 1.74, "HSE06, relaxed": 1.37}, {"member": "cell 4, site 120 (Ga3)", "note": "Its own metals are Ga2. A form of it settled lower while its hops were searched.", "r²SCAN": 1.9, "HSE06": 2.29, "DD-PBE0": 2.72, "HISS": 2.83, "HSE06, relaxed": 2.3}, {"member": "cell 5, site 73 (In2Ga)", "r²SCAN": 1.96, "HSE06": 2.29, "DD-PBE0": 2.72, "HISS": 2.88, "HSE06, relaxed": 2.35}, {"member": "cell 6, site 92 (Ga2)", "r²SCAN": 2.41, "HSE06": 2.72, "HISS": 3.15, "HSE06, relaxed": 2.75}, {"member": "cell 7, site 105 (Ga3)", "note": "Its own metals are Ga2.", "r²SCAN": 1.22, "HSE06": 1.49, "DD-PBE0": 1.88, "HISS": 1.87, "HSE06, relaxed": 1.53}, {"member": "cell 8, site 95 (In2Ga)", "note": "Its own metals are InGa.", "r²SCAN": 1.17, "HSE06": 1.44, "DD-PBE0": 1.84, "HISS": 1.84, "HSE06, relaxed": 1.49}]}, {"quantity": "the formation energy at charge −1, in eV", "methods_and_checks": ["Plane-wave PAW DFT in our DFT code, in periodic amorphous cells of about 72 metal atoms that a learned potential quenched and r²SCAN relaxed. r²SCAN found the structures, and the hybrids are single points there. DD-PBE0 has 1/ε∞ of exact exchange, and HISS is a double range-separated hybrid. Each site is an O that was chosen at random, apart from its cell's others. \"HSE06, relaxed\" is no single point, but has each structure converged again in HSE06. At each charge DFT relaxed starting structures about the site. Where a first round of those gave a form of the wanted sort, with an even number of electrons, a learned potential proposed more. The lowest form of that sort was taken, which needn't be the lowest in the cell. Where hops were searched, it then settled, step by step, into any lower minimum that it reaches with its charge kept, either over less than 0.2 eV or, if that minimum is no hop away, by a way no higher than its lowest hop. The film wasn't annealed about it. At +1 it's the ion Cl⁻ at the chosen O's site, or within 2.5 Å of it. At −1, r²SCAN searched for a form that traps two further electrons on metals, of which one lies within 4.2 Å of that site or of the ion. Where there is none, or the level (+1/−1) lies over the conduction edge, it's a shallow donor as far as this search shows, and any such trap is at most metastable. Its starts had the ion at or beside its site, so that form and level are for an ion that has had no time to diffuse away. Parting into a neutral vacancy and a distant ion is often lower, and is estimated apart, where both were calculated. That adds the vacancy's formation energy to that of the added ion that is its cell's lowest in r²SCAN, with no interaction or barrier. Charge 0 wasn't searched, since all three traps of one electron that we tested gave it to the band in a larger cell. A formation energy has the Fermi level at the same method's conduction edge, counts Cl from ½Cl₂ and O from ½O₂ at rest, and has Kumagai and Oba's correction for a charge's images. A level (q/q′) is the Fermi level at which those charges' lowest forms tie. Unless they say otherwise, levels are counted from the same method's conduction edge in the perfect cell, with its atoms at rest, so a positive one is in the band. The valence edge is that cell's highest filled level, and a level under it means that the holes would rather be in the band. Two charges' forms may lie at different places, and what is calculated from both then includes the energy of that move. A site that has no such form, as one that traps nothing, has no value. At 30 sites of ten such defects in three compositions, r²SCAN's search was repeated with up to twice the starts and other random shakes. Of their 55 forms, 51 kept their energy within 0.05 eV. The other four differed by 0.3 to 0.5 eV (20 to 35% of r²SCAN's mean gap), two each way, so a search can miss a lower form. The two that fell were among the five traps beside F or Cl, so the level (+1/−1) may well be too high, there by 0.15 eV. In cells four times as large, relaxed again in r²SCAN at the lower cutoff and with no new search, 55 formation energies moved by 0.13 eV, and 39 levels by 0.12 (root mean squares; both about 9% of that gap). Those of charged added O, of two holes and of two trapped electrons moved by up to 0.5. At the same structures, 16 r²SCAN levels differed in VASP by 0.04 eV, and 47 formation energies by 0.08 (root mean squares; 3 and 6% of that gap). At 15 sites this defect's formation energy at +1 was higher there, by 0.13 eV (9%) on average, for a reason that we haven't traced. From each method's conduction edge, 27 two-electron levels of added O, and of N, F or Cl in an O's place, lay on average 0.60 eV higher in r²SCAN than in the RPA with G₀W₀'s edge, and 0.42 higher in HSE06 (20 and 14% of G₀W₀'s gap). DD-PBE0's and HISS's differed from the RPA's by 2 and 4% of it (root mean squares). No energy or level of this defect in an amorphous film was compared with a measurement, so those and their trends with composition are unchecked. In crystals, the enthalpies of making ZnCl₂, GaCl₃ and InCl₃ from their metals' oxides and Cl₂, with O₂ given off, were compared with measured ones, at 298 K and with r²SCAN's harmonic modes. HSE06's were 0.06 eV off for each Cl (a root mean square; 25% of these small enthalpies), within our bar of 0.2 eV, r²SCAN's 28%, DD-PBE0's 24% and HISS's 9%. HSE06's changes between metals were off by 12% of the measured changes, within our bar of 50%. None has dispersion, which would lower these open crystals, so errors may cancel there. HSE06's gap of amorphous InGaZnO₄ is 21% under measured ones, and DD-PBE0's and HISS's are 8 to 9% over."], "members": [{"member": "cell 1, site 165 (In2Ga)", "note": "Its defect led to a lower form of the cell. One of its forms is shallow in r²SCAN.", "HSE06": 3.11, "DD-PBE0": 2.67, "HISS": 2.89, "HSE06, relaxed": 3.07}, {"member": "cell 2, site 166 (Ga4)", "note": "Its own metals are Ga3.", "r²SCAN": 4.43, "HSE06": 4.41, "DD-PBE0": 4.04, "HISS": 4.39, "HSE06, relaxed": 4.39}, {"member": "cell 3, site 164 (InGa2)", "note": "Its own metals are InGa.", "r²SCAN": 3.09, "HSE06": 2.84, "DD-PBE0": 2.36, "HISS": 2.42, "HSE06, relaxed": 2.79}, {"member": "cell 4, site 120 (Ga3)", "note": "Its own metals are Ga2.", "r²SCAN": 3.98, "HSE06": 3.98, "DD-PBE0": 3.57, "HISS": 3.84, "HSE06, relaxed": 3.91}, {"member": "cell 5, site 73 (In2Ga)", "note": "One of its forms is shallow in r²SCAN.", "HSE06": 3.0, "DD-PBE0": 2.56, "HISS": 2.81, "HSE06, relaxed": 2.96}, {"member": "cell 6, site 92 (Ga2)", "note": "Its own metals are In2Ga2.", "r²SCAN": 3.08, "HSE06": 3.01, "DD-PBE0": 2.59, "HISS": 2.9, "HSE06, relaxed": 2.98}, {"member": "cell 7, site 105 (Ga3)", "note": "Its own metals are Ga. One of its forms is shallow in r²SCAN.", "HSE06": 3.15, "DD-PBE0": 2.75, "HISS": 3.11, "HSE06, relaxed": 3.1}, {"member": "cell 8, site 95 (In2Ga)", "r²SCAN": 2.64, "HSE06": 2.54, "DD-PBE0": 2.1, "HISS": 2.43, "HSE06, relaxed": 2.51}]}, {"quantity": "the barrier of the lowest hop found at charge +1 (Cl moves to another place), in eV", "methods_and_checks": ["Plane-wave PAW DFT in our DFT code, in periodic amorphous cells of about 72 metal atoms that a learned potential quenched and r²SCAN relaxed. r²SCAN found the structures, and the hybrids are single points there. DD-PBE0 has 1/ε∞ of exact exchange, and HISS is a double range-separated hybrid. Each site is an O that was chosen at random, apart from its cell's others. \"HSE06, relaxed\" is no single point, but has each structure converged again in HSE06. At each charge DFT relaxed starting structures about the site. Where a first round of those gave a form of the wanted sort, with an even number of electrons, a learned potential proposed more. The lowest form of that sort was taken, which needn't be the lowest in the cell. Where hops were searched, it then settled, step by step, into any lower minimum that it reaches with its charge kept, either over less than 0.2 eV or, if that minimum is no hop away, by a way no higher than its lowest hop. The film wasn't annealed about it. At +1 it's the ion Cl⁻ at the chosen O's site, or within 2.5 Å of it. At −1, r²SCAN searched for a form that traps two further electrons on metals, of which one lies within 4.2 Å of that site or of the ion. Where there is none, or the level (+1/−1) lies over the conduction edge, it's a shallow donor as far as this search shows, and any such trap is at most metastable. Its starts had the ion at or beside its site, so that form and level are for an ion that has had no time to diffuse away. Parting into a neutral vacancy and a distant ion is often lower, and is estimated apart, where both were calculated. That adds the vacancy's formation energy to that of the added ion that is its cell's lowest in r²SCAN, with no interaction or barrier. Charge 0 wasn't searched, since all three traps of one electron that we tested gave it to the band in a larger cell. A hop moves the defect by over 1.5 Å, or changes which anions are bonded to each other. It keeps its charge all the way, and in r²SCAN has a barrier back of at least 0.15 eV. Ways on which the charge leaves for a band weren't aimed at, and don't count. A move of under 2.5 Å counts only if the ion both loses a metal and gains one. Changing places with an O was hardly searched. A hop may only cross the void that it's in, and leaving that can take several times as much, so the lowest doesn't show how mobile it is. Its hops were aimed at places between the film's atoms. Most leave its own site vacant, though an O may move in. Those by way of a second vacancy, which may be far lower, weren't searched. A hop's barrier is r²SCAN's highest saddle over the start, with no zero-point energy or correction for images. Where it has several, those within 0.1 eV of that one were tested too, and some lower ones, as where its prefactor is large. Its rate adds the waiting time over any of them that lengthens the wait by a quarter or more in some method. An untested one may still be the slowest. A rate is along that one way, and counts no time in any minimum but the start. A hop's end may fall further. A single hop may be undone, so these aren't the activation energies of diffusion. A hop is a site's lowest of its sort in r²SCAN, even where the defect would sooner ionise. A site has no value where none of that sort was converged, and may have none where its search suggests a lower one, so those that have one needn't be typical. Nor has it one in a method in which the hop is shallow, with a filled level at its start or a counted saddle over the conduction edge or within 0.3 eV of it. Of a site's hops that end with the same sort of bonds among anions, only the lowest counts, and none does where a lower way was left unjoined. At 14 sites of seven such defects in two compositions, r²SCAN's search was repeated with about twice the starts and paths. Two, of F and Cl in an O's place, found lower starts and hadn't ended. Of the others' 14 lowest barriers, eight stayed within 0.05 eV, and six fell, by 3 to 23%, so a lower hop is often missed. Converged again in cells four times as large, in r²SCAN at the lower cutoff, 13 barriers moved by 0.06 eV (root mean square; 4% of their mean), and one of them by about 20%. Another, which moves 26 atoms, didn't converge there. At the same structures, 94 r²SCAN barriers, none of them O₂'s, differed in VASP by 0.05 eV (root mean square; 4% of their mean), and the oxide ion's by 9%. Against the RPA at the same structures, 131 barriers of F, Cl, N₂ and the oxide ion differed by 8% in r²SCAN, 4% in HSE06, 5% in DD-PBE0 and 14% in HISS (root mean squares, over their mean of 1.3 eV). These defects' prefactors weren't tested, and nor was the harmonic approximation. We know of no measured barrier or rate that is surely this defect's, so these values are unchecked."], "members": [{"member": "cell 1, site 165 (In2Ga)", "note": "Its defect led to a lower form of the cell.", "r²SCAN": 2.96, "HSE06": 3.22, "DD-PBE0": 3.35, "HISS": 3.84, "HSE06, relaxed": 3.23}, {"member": "cell 2, site 166 (Ga4)", "note": "Its own metals are Ga2. It starts from a lower form than the first search's, into which it settled.", "r²SCAN": 1.3, "HSE06": 1.25, "DD-PBE0": 1.25, "HISS": 1.22, "HSE06, relaxed": 1.24}, {"member": "cell 3, site 164 (InGa2)", "r²SCAN": 2.43, "HSE06": 2.47, "DD-PBE0": 2.48, "HISS": 2.58, "HSE06, relaxed": 2.46}, {"member": "cell 5, site 73 (In2Ga)", "r²SCAN": 1.87, "HSE06": 1.97, "DD-PBE0": 2.01, "HISS": 2.15, "HSE06, relaxed": 1.96}, {"member": "cell 6, site 92 (Ga2)", "r²SCAN": 1.17, "HSE06": 1.16, "DD-PBE0": 1.16, "HISS": 1.19, "HSE06, relaxed": 1.17}, {"member": "cell 7, site 105 (Ga3)", "note": "Its own metals are Ga2.", "r²SCAN": 1.58, "HSE06": 1.63, "DD-PBE0": 1.65, "HISS": 1.68, "HSE06, relaxed": 1.62}, {"member": "cell 8, site 95 (In2Ga)", "note": "Its own metals are InGa.", "r²SCAN": 2.84, "HSE06": 2.88, "DD-PBE0": 2.93, "HISS": 3.12, "HSE06, relaxed": 2.86}], "agreement": {"margin": 0.05, "all methods": {"on_each_member's_sign": {"agree": 7, "disagree": 0}, "on_each_pair's_order": {"agree": 20, "disagree": 0, "too_close_to_tell": 1}}, "HSE06 against r²SCAN": {"on_each_member's_sign": {"agree": 7, "disagree": 0}, "on_each_pair's_order": {"agree": 21, "disagree": 0}, "mean_difference": 0.0614, "mean_absolute_difference_as_percent_of_the_mean_size": 3.9, "mean_absolute_difference_in_changes_between_members_as_percent_of_their_mean_size": 12.5}, "DD-PBE0 against r²SCAN": {"on_each_member's_sign": {"agree": 7, "disagree": 0}, "on_each_pair's_order": {"agree": 21, "disagree": 0}, "mean_difference": 0.0971, "mean_absolute_difference_as_percent_of_the_mean_size": 5.7, "mean_absolute_difference_in_changes_between_members_as_percent_of_their_mean_size": 17.8}, "HISS against r²SCAN": {"on_each_member's_sign": {"agree": 7, "disagree": 0}, "on_each_pair's_order": {"agree": 20, "disagree": 0, "too_close_to_tell": 1}, "mean_difference": 0.233, "mean_absolute_difference_as_percent_of_the_mean_size": 12.7, "mean_absolute_difference_in_changes_between_members_as_percent_of_their_mean_size": 38.5}, "HSE06, relaxed against r²SCAN": {"on_each_member's_sign": {"agree": 7, "disagree": 0}, "on_each_pair's_order": {"agree": 21, "disagree": 0}, "mean_difference": 0.0557, "mean_absolute_difference_as_percent_of_the_mean_size": 3.6, "mean_absolute_difference_in_changes_between_members_as_percent_of_their_mean_size": 12.8}}}, {"quantity": "the Fermi level at which the ion at charge +1 would take two electrons and part into a neutral vacancy and a distant ion, from the conduction edge, in eV", "methods_and_checks": ["Plane-wave PAW DFT in our DFT code, in periodic amorphous cells of about 72 metal atoms that a learned potential quenched and r²SCAN relaxed. r²SCAN found the structures, and the hybrids are single points there. DD-PBE0 has 1/ε∞ of exact exchange, and HISS is a double range-separated hybrid. Each site is an O that was chosen at random, apart from its cell's others. \"HSE06, relaxed\" is no single point, but has each structure converged again in HSE06. At each charge DFT relaxed starting structures about the site. Where a first round of those gave a form of the wanted sort, with an even number of electrons, a learned potential proposed more. The lowest form of that sort was taken, which needn't be the lowest in the cell. Where hops were searched, it then settled, step by step, into any lower minimum that it reaches with its charge kept, either over less than 0.2 eV or, if that minimum is no hop away, by a way no higher than its lowest hop. The film wasn't annealed about it. At +1 it's the ion Cl⁻ at the chosen O's site, or within 2.5 Å of it. At −1, r²SCAN searched for a form that traps two further electrons on metals, of which one lies within 4.2 Å of that site or of the ion. Where there is none, or the level (+1/−1) lies over the conduction edge, it's a shallow donor as far as this search shows, and any such trap is at most metastable. Its starts had the ion at or beside its site, so that form and level are for an ion that has had no time to diffuse away. Parting into a neutral vacancy and a distant ion is often lower, and is estimated apart, where both were calculated. That adds the vacancy's formation energy to that of the added ion that is its cell's lowest in r²SCAN, with no interaction or barrier. Charge 0 wasn't searched, since all three traps of one electron that we tested gave it to the band in a larger cell. A formation energy has the Fermi level at the same method's conduction edge, counts Cl from ½Cl₂ and O from ½O₂ at rest, and has Kumagai and Oba's correction for a charge's images. A level (q/q′) is the Fermi level at which those charges' lowest forms tie. Unless they say otherwise, levels are counted from the same method's conduction edge in the perfect cell, with its atoms at rest, so a positive one is in the band. The valence edge is that cell's highest filled level, and a level under it means that the holes would rather be in the band. Two charges' forms may lie at different places, and what is calculated from both then includes the energy of that move. A site that has no such form, as one that traps nothing, has no value. At 30 sites of ten such defects in three compositions, r²SCAN's search was repeated with up to twice the starts and other random shakes. Of their 55 forms, 51 kept their energy within 0.05 eV. The other four differed by 0.3 to 0.5 eV (20 to 35% of r²SCAN's mean gap), two each way, so a search can miss a lower form. The two that fell were among the five traps beside F or Cl, so the level (+1/−1) may well be too high, there by 0.15 eV. In cells four times as large, relaxed again in r²SCAN at the lower cutoff and with no new search, 55 formation energies moved by 0.13 eV, and 39 levels by 0.12 (root mean squares; both about 9% of that gap). Those of charged added O, of two holes and of two trapped electrons moved by up to 0.5. At the same structures, 16 r²SCAN levels differed in VASP by 0.04 eV, and 47 formation energies by 0.08 (root mean squares; 3 and 6% of that gap). At 15 sites this defect's formation energy at +1 was higher there, by 0.13 eV (9%) on average, for a reason that we haven't traced. From each method's conduction edge, 27 two-electron levels of added O, and of N, F or Cl in an O's place, lay on average 0.60 eV higher in r²SCAN than in the RPA with G₀W₀'s edge, and 0.42 higher in HSE06 (20 and 14% of G₀W₀'s gap). DD-PBE0's and HISS's differed from the RPA's by 2 and 4% of it (root mean squares). No energy or level of this defect in an amorphous film was compared with a measurement, so those and their trends with composition are unchecked. In crystals, the enthalpies of making ZnCl₂, GaCl₃ and InCl₃ from their metals' oxides and Cl₂, with O₂ given off, were compared with measured ones, at 298 K and with r²SCAN's harmonic modes. HSE06's were 0.06 eV off for each Cl (a root mean square; 25% of these small enthalpies), within our bar of 0.2 eV, r²SCAN's 28%, DD-PBE0's 24% and HISS's 9%. HSE06's changes between metals were off by 12% of the measured changes, within our bar of 50%. None has dispersion, which would lower these open crystals, so errors may cancel there. HSE06's gap of amorphous InGaZnO₄ is 21% under measured ones, and DD-PBE0's and HISS's are 8 to 9% over."], "members": [{"member": "cell 2, site 166 (Ga4)", "note": "A form of it settled lower while its hops were searched.", "r²SCAN": 0.24, "HSE06": 0.09, "DD-PBE0": -0.34, "HISS": -0.24, "HSE06, relaxed": 0.06}, {"member": "cell 3, site 164 (InGa2)", "r²SCAN": 1.05, "HSE06": 0.87, "DD-PBE0": 0.44, "HISS": 0.58, "HSE06, relaxed": 0.83}, {"member": "cell 4, site 120 (Ga3)", "note": "A form of it settled lower while its hops were searched.", "r²SCAN": 0.95, "HSE06": 0.68, "DD-PBE0": 0.25, "HISS": 0.3, "HSE06, relaxed": 0.66}, {"member": "cell 5, site 73 (In2Ga)", "r²SCAN": 0.46, "HSE06": 0.29, "DD-PBE0": -0.13, "HISS": -0.02, "HSE06, relaxed": 0.26}, {"member": "cell 6, site 92 (Ga2)", "r²SCAN": 0.0, "HSE06": -0.19, "DD-PBE0": -0.61, "HISS": -0.45, "HSE06, relaxed": -0.22}, {"member": "cell 7, site 105 (Ga3)", "r²SCAN": 1.02, "HSE06": 0.85, "DD-PBE0": 0.44, "HISS": 0.54, "HSE06, relaxed": 0.81}, {"member": "cell 8, site 95 (In2Ga)", "r²SCAN": 0.92, "HSE06": 0.72, "DD-PBE0": 0.3, "HISS": 0.47, "HSE06, relaxed": 0.67}], "agreement": {"margin": 0.05, "all methods": {"on_each_member's_sign": {"agree": 4, "disagree": 2, "too_close_to_tell": 1}, "on_each_pair's_order": {"agree": 19, "disagree": 0, "too_close_to_tell": 2}}, "HSE06 against r²SCAN": {"on_each_member's_sign": {"agree": 6, "disagree": 0, "too_close_to_tell": 1}, "on_each_pair's_order": {"agree": 19, "disagree": 0, "too_close_to_tell": 2}, "mean_difference": -0.19, "mean_absolute_difference_as_percent_of_the_mean_size": 28.7, "mean_absolute_difference_in_changes_between_members_as_percent_of_their_mean_size": 8.5}, "DD-PBE0 against r²SCAN": {"on_each_member's_sign": {"agree": 4, "disagree": 2, "too_close_to_tell": 1}, "on_each_pair's_order": {"agree": 19, "disagree": 0, "too_close_to_tell": 2}, "mean_difference": -0.613, "mean_absolute_difference_as_percent_of_the_mean_size": 92.5, "mean_absolute_difference_in_changes_between_members_as_percent_of_their_mean_size": 8.8}, "HISS against r²SCAN": {"on_each_member's_sign": {"agree": 4, "disagree": 1, "too_close_to_tell": 2}, "on_each_pair's_order": {"agree": 19, "disagree": 0, "too_close_to_tell": 2}, "mean_difference": -0.494, "mean_absolute_difference_as_percent_of_the_mean_size": 74.6, "mean_absolute_difference_in_changes_between_members_as_percent_of_their_mean_size": 12.9}, "HSE06, relaxed against r²SCAN": {"on_each_member's_sign": {"agree": 6, "disagree": 0, "too_close_to_tell": 1}, "on_each_pair's_order": {"agree": 19, "disagree": 0, "too_close_to_tell": 2}, "mean_difference": -0.224, "mean_absolute_difference_as_percent_of_the_mean_size": 33.8, "mean_absolute_difference_in_changes_between_members_as_percent_of_their_mean_size": 8.5}}}, {"quantity": "the energy of filling the same site's vacancy from ½Cl₂, from charge 0 to +1, with electrons at the conduction edge, in eV", "methods_and_checks": ["Plane-wave PAW DFT in our DFT code, in periodic amorphous cells of about 72 metal atoms that a learned potential quenched and r²SCAN relaxed. r²SCAN found the structures, and the hybrids are single points there. DD-PBE0 has 1/ε∞ of exact exchange, and HISS is a double range-separated hybrid. Each site is an O that was chosen at random, apart from its cell's others. \"HSE06, relaxed\" is no single point, but has each structure converged again in HSE06. At each charge DFT relaxed starting structures about the site. Where a first round of those gave a form of the wanted sort, with an even number of electrons, a learned potential proposed more. The lowest form of that sort was taken, which needn't be the lowest in the cell. Where hops were searched, it then settled, step by step, into any lower minimum that it reaches with its charge kept, either over less than 0.2 eV or, if that minimum is no hop away, by a way no higher than its lowest hop. The film wasn't annealed about it. At +1 it's the ion Cl⁻ at the chosen O's site, or within 2.5 Å of it. At −1, r²SCAN searched for a form that traps two further electrons on metals, of which one lies within 4.2 Å of that site or of the ion. Where there is none, or the level (+1/−1) lies over the conduction edge, it's a shallow donor as far as this search shows, and any such trap is at most metastable. Its starts had the ion at or beside its site, so that form and level are for an ion that has had no time to diffuse away. Parting into a neutral vacancy and a distant ion is often lower, and is estimated apart, where both were calculated. That adds the vacancy's formation energy to that of the added ion that is its cell's lowest in r²SCAN, with no interaction or barrier. Charge 0 wasn't searched, since all three traps of one electron that we tested gave it to the band in a larger cell. A formation energy has the Fermi level at the same method's conduction edge, counts Cl from ½Cl₂ and O from ½O₂ at rest, and has Kumagai and Oba's correction for a charge's images. A level (q/q′) is the Fermi level at which those charges' lowest forms tie. Unless they say otherwise, levels are counted from the same method's conduction edge in the perfect cell, with its atoms at rest, so a positive one is in the band. The valence edge is that cell's highest filled level, and a level under it means that the holes would rather be in the band. Two charges' forms may lie at different places, and what is calculated from both then includes the energy of that move. A site that has no such form, as one that traps nothing, has no value. At 30 sites of ten such defects in three compositions, r²SCAN's search was repeated with up to twice the starts and other random shakes. Of their 55 forms, 51 kept their energy within 0.05 eV. The other four differed by 0.3 to 0.5 eV (20 to 35% of r²SCAN's mean gap), two each way, so a search can miss a lower form. The two that fell were among the five traps beside F or Cl, so the level (+1/−1) may well be too high, there by 0.15 eV. In cells four times as large, relaxed again in r²SCAN at the lower cutoff and with no new search, 55 formation energies moved by 0.13 eV, and 39 levels by 0.12 (root mean squares; both about 9% of that gap). Those of charged added O, of two holes and of two trapped electrons moved by up to 0.5. At the same structures, 16 r²SCAN levels differed in VASP by 0.04 eV, and 47 formation energies by 0.08 (root mean squares; 3 and 6% of that gap). At 15 sites this defect's formation energy at +1 was higher there, by 0.13 eV (9%) on average, for a reason that we haven't traced. From each method's conduction edge, 27 two-electron levels of added O, and of N, F or Cl in an O's place, lay on average 0.60 eV higher in r²SCAN than in the RPA with G₀W₀'s edge, and 0.42 higher in HSE06 (20 and 14% of G₀W₀'s gap). DD-PBE0's and HISS's differed from the RPA's by 2 and 4% of it (root mean squares). No energy or level of this defect in an amorphous film was compared with a measurement, so those and their trends with composition are unchecked. In crystals, the enthalpies of making ZnCl₂, GaCl₃ and InCl₃ from their metals' oxides and Cl₂, with O₂ given off, were compared with measured ones, at 298 K and with r²SCAN's harmonic modes. HSE06's were 0.06 eV off for each Cl (a root mean square; 25% of these small enthalpies), within our bar of 0.2 eV, r²SCAN's 28%, DD-PBE0's 24% and HISS's 9%. HSE06's changes between metals were off by 12% of the measured changes, within our bar of 50%. None has dispersion, which would lower these open crystals, so errors may cancel there. HSE06's gap of amorphous InGaZnO₄ is 21% under measured ones, and DD-PBE0's and HISS's are 8 to 9% over."], "members": [{"member": "cell 2, site 166 (Ga4)", "r²SCAN": -1.04, "HSE06": -0.62, "DD-PBE0": -0.25, "HISS": -0.48, "HSE06, relaxed": -0.58}, {"member": "cell 3, site 164 (InGa2)", "r²SCAN": -2.98, "HSE06": -2.42, "DD-PBE0": -2.05, "HISS": -2.26, "HSE06, relaxed": -2.37}, {"member": "cell 4, site 120 (Ga3)", "r²SCAN": -2.62, "HSE06": -2.01, "DD-PBE0": -1.64, "HISS": -1.84, "HSE06, relaxed": -2.0}, {"member": "cell 5, site 73 (In2Ga)", "r²SCAN": -1.38, "HSE06": -0.94, "DD-PBE0": -0.61, "HISS": -0.93}, {"member": "cell 6, site 92 (Ga2)", "r²SCAN": -0.58, "HSE06": -0.11, "DD-PBE0": 0.23, "HISS": -0.09, "HSE06, relaxed": -0.07}, {"member": "cell 7, site 105 (Ga3)", "r²SCAN": -2.83, "HSE06": -2.34, "DD-PBE0": -2.01, "HISS": -2.36, "HSE06, relaxed": -2.29}, {"member": "cell 8, site 95 (In2Ga)", "r²SCAN": -2.53, "HSE06": -1.96, "DD-PBE0": -1.6, "HISS": -1.86, "HSE06, relaxed": -1.92}]}, {"quantity": "the energy of filling the same site's vacancy from ½Cl₂, from charge +2 to +1, with electrons at the conduction edge, in eV", "methods_and_checks": ["Plane-wave PAW DFT in our DFT code, in periodic amorphous cells of about 72 metal atoms that a learned potential quenched and r²SCAN relaxed. r²SCAN found the structures, and the hybrids are single points there. DD-PBE0 has 1/ε∞ of exact exchange, and HISS is a double range-separated hybrid. Each site is an O that was chosen at random, apart from its cell's others. \"HSE06, relaxed\" is no single point, but has each structure converged again in HSE06. At each charge DFT relaxed starting structures about the site. Where a first round of those gave a form of the wanted sort, with an even number of electrons, a learned potential proposed more. The lowest form of that sort was taken, which needn't be the lowest in the cell. Where hops were searched, it then settled, step by step, into any lower minimum that it reaches with its charge kept, either over less than 0.2 eV or, if that minimum is no hop away, by a way no higher than its lowest hop. The film wasn't annealed about it. At +1 it's the ion Cl⁻ at the chosen O's site, or within 2.5 Å of it. At −1, r²SCAN searched for a form that traps two further electrons on metals, of which one lies within 4.2 Å of that site or of the ion. Where there is none, or the level (+1/−1) lies over the conduction edge, it's a shallow donor as far as this search shows, and any such trap is at most metastable. Its starts had the ion at or beside its site, so that form and level are for an ion that has had no time to diffuse away. Parting into a neutral vacancy and a distant ion is often lower, and is estimated apart, where both were calculated. That adds the vacancy's formation energy to that of the added ion that is its cell's lowest in r²SCAN, with no interaction or barrier. Charge 0 wasn't searched, since all three traps of one electron that we tested gave it to the band in a larger cell. A formation energy has the Fermi level at the same method's conduction edge, counts Cl from ½Cl₂ and O from ½O₂ at rest, and has Kumagai and Oba's correction for a charge's images. A level (q/q′) is the Fermi level at which those charges' lowest forms tie. Unless they say otherwise, levels are counted from the same method's conduction edge in the perfect cell, with its atoms at rest, so a positive one is in the band. The valence edge is that cell's highest filled level, and a level under it means that the holes would rather be in the band. Two charges' forms may lie at different places, and what is calculated from both then includes the energy of that move. A site that has no such form, as one that traps nothing, has no value. At 30 sites of ten such defects in three compositions, r²SCAN's search was repeated with up to twice the starts and other random shakes. Of their 55 forms, 51 kept their energy within 0.05 eV. The other four differed by 0.3 to 0.5 eV (20 to 35% of r²SCAN's mean gap), two each way, so a search can miss a lower form. The two that fell were among the five traps beside F or Cl, so the level (+1/−1) may well be too high, there by 0.15 eV. In cells four times as large, relaxed again in r²SCAN at the lower cutoff and with no new search, 55 formation energies moved by 0.13 eV, and 39 levels by 0.12 (root mean squares; both about 9% of that gap). Those of charged added O, of two holes and of two trapped electrons moved by up to 0.5. At the same structures, 16 r²SCAN levels differed in VASP by 0.04 eV, and 47 formation energies by 0.08 (root mean squares; 3 and 6% of that gap). At 15 sites this defect's formation energy at +1 was higher there, by 0.13 eV (9%) on average, for a reason that we haven't traced. From each method's conduction edge, 27 two-electron levels of added O, and of N, F or Cl in an O's place, lay on average 0.60 eV higher in r²SCAN than in the RPA with G₀W₀'s edge, and 0.42 higher in HSE06 (20 and 14% of G₀W₀'s gap). DD-PBE0's and HISS's differed from the RPA's by 2 and 4% of it (root mean squares). No energy or level of this defect in an amorphous film was compared with a measurement, so those and their trends with composition are unchecked. In crystals, the enthalpies of making ZnCl₂, GaCl₃ and InCl₃ from their metals' oxides and Cl₂, with O₂ given off, were compared with measured ones, at 298 K and with r²SCAN's harmonic modes. HSE06's were 0.06 eV off for each Cl (a root mean square; 25% of these small enthalpies), within our bar of 0.2 eV, r²SCAN's 28%, DD-PBE0's 24% and HISS's 9%. HSE06's changes between metals were off by 12% of the measured changes, within our bar of 50%. None has dispersion, which would lower these open crystals, so errors may cancel there. HSE06's gap of amorphous InGaZnO₄ is 21% under measured ones, and DD-PBE0's and HISS's are 8 to 9% over."], "members": [{"member": "cell 2, site 166 (Ga4)", "r²SCAN": -1.1, "HSE06": -0.93, "DD-PBE0": -1.38, "HISS": -1.29, "HSE06, relaxed": -0.94}, {"member": "cell 3, site 164 (InGa2)", "r²SCAN": -1.4, "HSE06": -1.23, "DD-PBE0": -1.7, "HISS": -1.73, "HSE06, relaxed": -1.25}, {"member": "cell 4, site 120 (Ga3)", "r²SCAN": -2.0, "HSE06": -1.73, "DD-PBE0": -2.2, "HISS": -2.16, "HSE06, relaxed": -1.77}, {"member": "cell 5, site 73 (In2Ga)", "r²SCAN": -1.27, "HSE06": -1.3, "DD-PBE0": -1.82, "HISS": -1.91, "HSE06, relaxed": -1.32}, {"member": "cell 6, site 92 (Ga2)", "r²SCAN": -2.57, "HSE06": -2.55, "DD-PBE0": -3.1, "HISS": -3.37, "HSE06, relaxed": -2.58}, {"member": "cell 7, site 105 (Ga3)", "r²SCAN": -2.17, "HSE06": -2.03, "DD-PBE0": -2.54, "HISS": -2.68, "HSE06, relaxed": -2.03}, {"member": "cell 8, site 95 (In2Ga)", "r²SCAN": -2.73, "HSE06": -2.6, "DD-PBE0": -3.1, "HISS": -3.18, "HSE06, relaxed": -2.64}], "agreement": {"margin": 0.05, "all methods": {"on_each_member's_sign": {"agree": 7, "disagree": 0}, "on_each_pair's_order": {"agree": 19, "disagree": 2}}, "HSE06 against r²SCAN": {"on_each_member's_sign": {"agree": 7, "disagree": 0}, "on_each_pair's_order": {"agree": 19, "disagree": 1, "too_close_to_tell": 1}, "mean_difference": 0.124, "mean_absolute_difference_as_percent_of_the_mean_size": 7.0, "mean_absolute_difference_in_changes_between_members_as_percent_of_their_mean_size": 15.0}, "DD-PBE0 against r²SCAN": {"on_each_member's_sign": {"agree": 7, "disagree": 0}, "on_each_pair's_order": {"agree": 19, "disagree": 1, "too_close_to_tell": 1}, "mean_difference": -0.371, "mean_absolute_difference_as_percent_of_the_mean_size": 19.6, "mean_absolute_difference_in_changes_between_members_as_percent_of_their_mean_size": 19.6}, "HISS against r²SCAN": {"on_each_member's_sign": {"agree": 7, "disagree": 0}, "on_each_pair's_order": {"agree": 19, "disagree": 2}, "mean_difference": -0.44, "mean_absolute_difference_as_percent_of_the_mean_size": 23.3, "mean_absolute_difference_in_changes_between_members_as_percent_of_their_mean_size": 36.3}, "HSE06, relaxed against r²SCAN": {"on_each_member's_sign": {"agree": 7, "disagree": 0}, "on_each_pair's_order": {"agree": 20, "disagree": 1}, "mean_difference": 0.101, "mean_absolute_difference_as_percent_of_the_mean_size": 6.3, "mean_absolute_difference_in_changes_between_members_as_percent_of_their_mean_size": 15.0}}}]}